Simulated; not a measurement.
{"formula": "Fe2P", "space_group": "P-62m", "property": "the elastic constants, and the bulk, shear and Young's moduli", "method": {"name": "small strains, starting from the crystal as relaxed in LDA", "program": "our DFT code", "run_in": "LDA", "as_run": ["Our DFT code strained the relaxed crystal, in LDA."], "in_general": "The cell is strained slightly along each independent direction, its atoms are relaxed, and the elastic constants are read from the stresses, in the ground state's own method and magnetic order. The moduli are Hill's means for a dense polycrystal at 0 K. They say how a perfect crystal gives at first, and nothing of when it yields or breaks. Our DFT code, VASP or ABINIT gives the forces and stresses, and our own scripts fit the constants to them. Outside our DFT code they also relax the atoms, and they correct VASP's stress for its cutoff."}, "notes": ["Our DFT code strained the relaxed crystal, in LDA."], "structure": {"cell": {"a": 5.564, "c": 3.414}, "sites": [["Fe", "3f", 0.4014, 0, 0], ["Fe", "3g", 0.7429, 0, 0.5], ["P", "1a", 0, 0, 0], ["P", "2d", "1/3", "2/3", 0.5]], "relaxed_in": "LDA", "starting_structure": "a measured one from the Crystallography Open Database"}, "values": {"bulk_modulus_in_GPa": 278, "shear_modulus_in_GPa": 119, "Young's_modulus_in_GPa": 312}, "notes_on_the_results": {"notes": ["Elastic constants in GPa (atoms relaxed under strains of about 2%, x along a and y in the plane of a and b): C₁₁ = 418, C₁₂ = 236, C₁₃ = 187, C₃₃ = 445, C₄₄ = 147.", "A polycrystal, by Hill's mean: bulk modulus 278 GPa, shear modulus 119 GPa, Young's modulus 312 GPa, Poisson's ratio 0.31."]}, "run_times": {"this_calculation": ["Our DFT code, LDA relaxation in a fixed cell for the elastic constants, 5 runs (9 atoms, 2,880 k-points, spin-polarised): from 91 s (3 steps) to 5.4 min (5 steps) on 16 vCPUs, summing to 15 min."]}}